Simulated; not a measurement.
{"formula": "La3ZnO", "space_group": "Imma", "property": "surface energy and work function", "of": {"face": "(0 1 1)", "terminations": ["O, with La at 1.01 Å beneath it as cut", "La, with Zn at 0.48 Å beneath it as cut"]}, "method": {"name": "r²SCAN+rVV10 on a slab", "program": "dft", "known_error": "In our r²SCAN tests, work functions were 0.2 eV too low on average and up to 0.7 (37 faces of 16 crystals), and five elements' mean surface energies within 21% of measurement; compounds' are untested."}, "notes": ["The surface stress is rough: in our test on one face of a metal, it went from 0.8 to 1.9 N/m with the mesh and the thickness.", "The slab's two sides differ, so its energy and stress are their means, and any pair of numbers is in the order of the terminations.", "The slab is bare and stoichiometric. A learned potential (PET-OMat) chose its cut and starting positions, from which r²SCAN+rVV10 relaxed it, with its middle held. A reconstruction may have been missed, and no other thickness was tried."], "structure": {"cell": {"a": 7.172, "b": 9.995, "c": 6.932}, "sites": [["La", "4e", 0, 0.25, 0.072], ["La", "8g", 0.25, 0.5342, 0.25], ["Zn", "4e", 0, 0.25, 0.513], ["O", "4a", 0, 0, 0]], "relaxed_in": "r²SCAN+rVV10", "starting_structure": "a calculated one from the Alexandria database", "slab": {"atoms": 30, "thickness_A": 17.1, "surface_cell": {"a": 7.06, "b": 7.06, "gamma": 119.0}}}, "values": {"mean_surface_energy_J_per_m2": 1.15, "work_function_eV": [3.12, 3.03], "mean_tensile_surface_stress_averaged_over_directions_N_per_m": 1.0, "outer_atoms_move_out_from_slab_middle_A": [{"O": -0.39}, {"La": 0.28}]}, "ground_state": {"method": "r²SCAN+rVV10", "program": "dft", "energy_above_hull_meV_per_atom": 14, "magnetic_order": "none"}, "notes_on_the_results": {"notes": ["The cut breaks 13.8 La–La (3.53 to 3.58 Å), 13.8 La–Zn (3.06 to 3.82 Å) and 6.9 La–O (2.52 to 2.55 Å) bonds per nm², for the two new faces together.", "Another cut of this face gives 1.15 J/m²."]}, "run_times": {"this_property": ["The learned potential PET-OMat, first guess at the structure, which DFT may not use (10 atoms): 9 s on 4 vCPUs (AMD EPYC).", "The learned potential PET-OMat, screening and relaxations of candidate slabs, 3 runs (at most 112 atoms): from 83 s (1 face) to 5.4 min (12 faces) on 16 vCPUs (AMD EPYC), summing to 8.8 min.", "r²SCAN+rVV10 relaxation in a fixed cell, 5 runs (cell with vacuum): from 86 s (30 atoms, 36 k-points, 6 steps) to 3.4 min (60 atoms, 18 k-points, 9 steps) on 16 vCPUs, summing to 12 min.", "r²SCAN+rVV10 single point, 8 runs: from 31 s (10 atoms, 768 k-points) to 4.1 min (60 atoms, 40 k-points, cell with vacuum) on 16 vCPUs, summing to 15 min.", "r²SCAN+rVV10 single point, 2 runs (10 atoms): 59 s (896 k-points) and 2.3 min (768 k-points) on 4 vCPUs (Intel Xeon).", "Together these used 9.9 vCPU-hours.", "These runs were for 5 cuts of its faces together."]}}